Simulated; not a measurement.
{"formula": "CoGaAlO4", "space_group": "P4_1", "property": "refractive index and optical absorption", "method": {"name": "r²SCAN+U by independent particles, moved to HSE06's gap, without excitons, local fields, phonons or spin–orbit coupling", "program": "dft", "known_error": "We have no test on magnets, and in our tests on 54 other crystals with direct gaps over 1.2 eV, it missed the refractive index measured below the gap by 3% on average."}, "notes": ["In a magnet one shift for all transitions is crude, and those within an ion's own shell, which colour many such crystals, are missing.", "The onsets share the error of HSE06's gap. In our tests on 44 magnetic insulators of 3d metals, HSE06 missed the measured gap, mostly an edge of absorption, by 0.7 eV on average, and was usually too wide.", "The remaining notes are on the crystal's structure and ground state.", "In our tests on oxides, the gap in r²SCAN with a U missed measured ones by 0.5 eV on average, and was about as often too wide as too narrow.", "r²SCAN+U can choose the wrong magnetic order, or give one to a crystal that really has none.", "With a U, an order of the d orbitals can distort a crystal far more than it really does."], "structure": {"cell": {"a": 5.818, "c": 8.104}, "sites": [["Co", "4a", 0.0002, 0.245, 0], ["Ga", "4a", 0.2566, 0.7427, 0.1243], ["Al", "4a", 0.2481, 0.4994, 0.7489], ["O", "4a", 0.0152, 0.7271, 0.7549], ["O", "4a", 0.0178, 0.268, 0.7424], ["O", "4a", 0.2674, 0.4845, 0.9842], ["O", "4a", 0.2697, 0.5138, 0.5149]], "relaxed_in": "r²SCAN+U (U = 2.3 eV on Co)", "starting_structure": "a calculated one from the Open Quantum Materials Database"}, "values": {"refractive_index_at_long_wavelengths": 1.89, "electronic_permittivity": 3.55, "refractive_index_at_589_nm": 1.92, "birefringence_at_long_wavelengths": 0.005, "birefringence_at_589_nm": 0.007, "abbe_number": 38, "onset_of_direct_absorption_at_1_per_μm_eV": 3.96, "onset_above_band_gap_eV": 0.33, "onset_of_direct_absorption_at_10_per_μm_eV": 5.31, "direct_absorption_at_589_nm_per_μm": 0, "efficiency_of_an_ideal_solar_cell_0.5_μm_thick_by_direct_absorption_percent": 0.1}, "ground_state": {"method": "r²SCAN+U", "program": "dft", "energy_above_hull_meV_per_atom": 6, "magnetic_order": "antiferromagnetic"}, "notes_on_the_results": {"notes": ["Every transition is moved up by 0.74 eV, which makes the least direct gap 3.63 eV, as in HSE06. That is also its band gap.", "The transition across r²SCAN+U's least direct gap is forbidden or nearly so: its Kane energy 2|p|²/m is under 0.01 eV. The first transition at that point whose mean Kane energy is 1 eV or more lies 1.45 eV higher.", "Direct absorption that is under 1 per μm, but can still matter in a thick piece, begins at the least direct gap of 3.63 eV.", "The polarisations' onsets lie close together: their spread, from where one reaches 1 per μm to where all do, is 0.05 eV.", "Up to 11 eV, the mean ε₂, smoothed, has a peak of 2.7 at 8.6 eV.", "The remaining notes are on the crystal's structure and ground state.", "The crystal's structure is within 0.1 Å of space group P4_122.", "The crystal's relaxation began in space group P4_122 with 28 atoms in the primitive cell, and didn't keep that symmetry."]}, "run_times": {"this_property": ["HSE06 single point with band energies (56 atoms, 8 k-points, bands at 3 k-points, spin-polarised): 2.7 min on 32 vCPUs (AMD EPYC).", "r²SCAN+U single point with independent-particle optics, 2 runs (56 atoms, 96 k-points, spin-polarised): 3.6 min (1 k-point for the optics, 118 empty bands) and 66 min (174 empty bands) on 16 vCPUs (AMD EPYC).", "Together these used 20 vCPU-hours."]}}